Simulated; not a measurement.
{"formula": "LaVSe3", "space_group": "Pnma", "property": "relaxed structure and formation energy", "method": {"name": "r²SCAN", "program": "dft", "known_error": "On compounds other than oxides and halides in our tests, it missed measured formation enthalpies by 0.06 eV per atom and volumes by 1.6% on average. Its competing phases and elements may have used any of our builds. Put on one zero, their energies agreed within 0.13 meV per atom in nine of ten, but about one magnetic run in fifty ended in another state."}, "notes": ["A learned potential took the relaxation's first steps, and DFT finished it. No distortion of lower symmetry was looked for, except any that an order of spins or orbitals brings, so the crystal may be unstable against one.", "The hull is built from a list of measured and predicted phases of these elements, in the same method. Most of those were relaxed by a learned potential and then loosely by DFT, which in a few left the potential's cell as it was.", "In our tests the cohesive energies of 22 transition metals missed by 0.4 eV per atom on average, and a compound carries its elements' errors in proportion.", "A label such as Se1 counts that element's sites, in the structure's order.", "Our list of phases has no other structure of this formula, so none was compared.", "r²SCAN can choose the wrong magnetic order, or give one to a crystal that really has none."], "caution": "Some of these results are doubtful; see the notes after them.", "values": {"formation_energy_eV_per_atom": -1.666, "energy_above_hull_meV_per_atom": 11, "cohesive_energy_eV_per_atom": 4.9, "band_gap_eV": 0.15, "gap_is_direct": false, "least_direct_gap_eV": 0.29, "density_g_per_cm3": 6.22, "volume_Å3_per_atom": 22.8, "magnetic_order": "ferromagnetic", "kind_of_order_is_decided_in_this_method": false, "net_moment_μB_per_formula_unit": 2.0, "dimensions_of_bonding": 3, "is_polar": false, "nearest_neighbours_Å": {"V–Se": 2.42, "La–Se": 3.1}, "neighbours": {"La": "9 Se at 3.10 to 3.30 Å, 1 V at 3.73 Å and 2 La at 3.99 Å", "V": "6 Se at 2.42 to 2.64 Å and 2 V at 3.27 Å [VSe₆ octahedron, angles 80 to 101°]", "Se1": "1 V at 2.63 Å and 4 La (2 at 3.13 and 2 at 3.16 Å)", "Se2": "2 V at 2.64 Å (98° apart) and 3 La (2 at 3.10 and 1 at 3.17 Å)", "Se3": "3 V (1 at 2.42 and 2 at 2.59 Å) and 2 La at 3.15 and 3.30 Å"}, "lowest_mixture_of_other_formulas": [{"formula": "V3Se4", "space_group": "C2/m", "share_of_atoms": 0.467, "formation_energy_eV_per_atom": -1.047, "structure_is_from": "the Materials Project"}, {"formula": "La2Se3", "space_group": "Pnma", "share_of_atoms": 0.292, "formation_energy_eV_per_atom": -2.348, "structure_is_by_analogy": true}, {"formula": "La10Se19", "space_group": "P4_2/n", "share_of_atoms": 0.242, "formation_energy_eV_per_atom": -2.083, "structure_is_from": "the Materials Project"}], "energy_above_that_mixture_meV_per_atom": 11}, "structure": {"cell": {"a": 8.188, "b": 3.991, "c": 13.957}, "sites": [["La", "4c", 0.0847, 0.25, 0.1682], ["V", "4c", 0.361, 0.25, 0.9557], ["Se", "4c", 0.2022, 0.25, 0.7919], ["Se", "4c", 0.3336, 0.25, 0.5049], ["Se", "4c", 0.477, 0.25, 0.1149]], "relaxed_in": "r²SCAN", "before_relaxation": {"source": "a calculated one from the Open Quantum Materials Database", "space_group": "Pnma", "cell": {"a": 8.133, "b": 3.976, "c": 13.953}, "sites": [["La", "4c", 0.0884, 0.25, 0.1685], ["V", "4c", 0.3609, 0.25, 0.9568], ["Se", "4c", 0.1994, 0.25, 0.7925], ["Se", "4c", 0.3333, 0.25, 0.5037], ["Se", "4c", 0.4782, 0.25, 0.1157]]}}, "notes_on_the_results": {"notes": ["Another state ties with parallel spins, which are shown by convention.", "Through its 9 Se, La shares faces with 4 La and 1 V, edges with 2 La and 4 V, and corners with 4 La and 5 V. Through its 6 Se, V shares a face with 1 La, edges with 4 La and 4 V, and corners with 5 La.", "The formation energy is relative to double hcp La, bcc V and trigonal Se.", "The relaxed crystal is itself among the listed phases, one built by analogy with a form of LaCrSe₃.", "The magnetic order is undecided, since the lowest states are too close to rank with confidence.", "The gap depends on the order: in r²SCAN and on the same k-points, another state, with opposed spins and no net moment, has a gap that is 0.28 eV wider.", "The band gap runs from the top of the valence bands at Γ in the minority spin to the bottom of the conduction bands at Γ in the other. The least direct gap within one spin lies at Γ.", "Calculated moments can open a gap as narrow as this crystal's in one that is really a metal, as r²SCAN's do in TaSe₂, though a real gap may also be wider."]}, "run_times": {"relaxation_and_ground_state": ["The learned potential PET-OMat, first guess at the structure, which DFT may not use (20 atoms): 8 s on 4 vCPUs (AMD EPYC).", "r²SCAN single point, 2 runs (20 atoms): 17 s (48 k-points, light settings) and 35 s (24 k-points, spin-polarised) on 4 vCPUs (AMD EPYC).", "r²SCAN single point, 18 runs (spin-polarised): from 10 s (20 atoms, 48 k-points, light settings) to 64 s (80 atoms, 16 k-points, light settings) on 16 vCPUs (AMD EPYC), summing to 7.7 min.", "r²SCAN relaxation, 2 runs (20 atoms, spin-polarised, 6 steps): 30 s (48 k-points) and 69 s (84 k-points) on 16 vCPUs (AMD EPYC).", "r²SCAN single point with band energies, 2 runs (20 atoms, 84 k-points, spin-polarised): 19 s (bands at 4 k-points) and 1.7 min (bands at 87 k-points) on 16 vCPUs.", "Together these used 3.1 vCPU-hours."]}}